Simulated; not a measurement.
{"formula": "Ca4HoO(BO3)3", "space_group": "Cm", "property": "lattice thermal conductivity", "of": {"temperature_K": 600}, "method": {"name": "the phonons' Boltzmann equation with three-phonon, four-phonon and isotope scattering, and wave-like tunnelling between branches, on forces from r²SCAN", "program": "Our DFT code, phono3py 4.13 and FourPhonon 1.3, with our own scripts for the force constants", "known_error": "In our tests near 300 K, some in PBEsol, crystals that were too anharmonic for this method or had imaginary modes came out at 0.3 to 4 times the measured value."}, "notes": ["The crystal is taken as perfectly ordered, and any mixing of its elements on one kind of site, as in a solid solution, would usually lower the conductivity, and greatly if their masses differ widely.", "An element's sites are numbered in the order in which the structure lists them.", "Wavevectors q are in the reciprocal axes of the conventional cell. After ≡ comes the shortest equivalent one.", "Our tests of these vibrations against measurement had no crystal with a partly filled 4f shell in the core.", "The remaining notes are on the crystal's structure and ground state.", "Ho is calculated as trivalent, with its 4f electrons held in the core, so their moment and levels are left out. Its PAW file is pslibrary's, regenerated with an added f projector that was set by agreement with VASP.", "The gap in r²SCAN is usually too narrow, but the 4f levels that are left out, above all Pr's and Tb's, can really lie inside a wide gap, and make the real one narrower still."], "caution": "Some of these results are doubtful; see the notes after them.", "structure": {"cell": {"a": 8.05, "b": 15.956, "c": 3.514, "beta": 101.18}, "sites": [["Ca", "4b", 0, 0.1119, 0], ["Ca", "4b", 0.1198, 0.317, 0.324], ["Ho", "2a", 0.3619, 0, 0.6757], ["B", "2a", 0.7306, 0, 0.3717], ["B", "4b", 0.3078, 0.1936, 0.7534], ["O", "2a", 0.1912, 0, 0.0971], ["O", "2a", 0.556, 0, 0.2751], ["O", "4b", 0.1487, 0.1731, 0.5569], ["O", "4b", 0.3172, 0.4253, 0.42], ["O", "4b", 0.331, 0.2679, 0.9529], ["O", "4b", 0.4432, 0.14, 0.7471]], "relaxed_in": "r²SCAN", "starting_structure": "a calculated one from the Open Quantum Materials Database"}, "values": {"conductivity_W_per_m_K": null}, "ground_state": {"method": "r²SCAN", "program": "our DFT code", "energy_above_hull_meV_per_atom": 5, "magnetic_order_without_4f_moments": "none"}, "notes_on_the_results": {"notes": ["The conductivity isn't settled, since at 600 K the calculated widths of its phonons are on average 12.4% of their frequencies, and we trust this perturbation theory only up to 8%. Without four-phonon scattering, whose calculated rates are unsure once they are so high, the mean width would be 6.3%. The fitted force constants give no imaginary phonon.", "The solution itself came to 1.18 W/(m K), as a mean over directions. That and the figures below may be far off, and count as no values. In our tests, crystals that were too anharmonic mostly came out at 0.4 to 0.9 times their measured conductivities, but CuI at 4 times. The force constants were fitted to the forces in 142 randomly displaced supercells, with Born charges found by perturbation theory in our DFT code with r²SCAN.", "By direction, the solution came to 1.14 W/(m K) along a, 1.13 along b and 1.26 along c, and its principal values are 1.12, 1.13 and 1.30. The lowest lies 18° from a.", "The heat capacity is 2.93 MJ/(m³ K). In displacements as large as classical thermal motion's, the cubic forces are 20% of the harmonic ones. The strongest bonds set that figure, which says little of a loosely held atom. Over all the modes, most of which carry little heat, the phonons' widths are on average 12.4% of their frequencies, and would be 6.3% without four-phonon scattering. Four-phonon collisions make 40% of the scattering of those that carry the heat.", "Half of the heat is carried by phonons below 95 cm⁻¹, and nine tenths below 426, in a spectrum that reaches 1364 and whose widest gap runs from 953 to 1232. Half is carried by free paths of over 0.90 nm, in modes that hold 1.9% of the heat capacity. Half is carried by phonons that are faster than 2.6 km/s, and half by those that live longer than 0.38 ps. These medians follow whichever modes still carry the heat, so more scattering can raise them.", "By frequency, in steps of 100 cm⁻¹ from zero, the shares of the heat are 51, 20, 12, 5, 6, 0 and 0%, with 5% above 700. By branch, counted from the lowest at each wavevector, the first 6 carry 10, 28, 8, 5, 3 and 3%, and the other 48 together 43%.", "These are the 8 modes with the largest shares of the heat on this mesh of 390 wavevectors, each with its number of equivalent wavevectors, its frequency, speed and lifetime, and their joint share: branch 2 at q = (0, 1/3, 1/13), ×4, 37 cm⁻¹, 3.5 km/s, 4.4 ps, 3.7%; branch 2 at q = (1/5, 1/3, −1/13), ×4, 45 cm⁻¹, 3.4 km/s, 3.9 ps, 3.2%; branch 3 at q = (0, 1/3, 0), ×2, 47 cm⁻¹, 6.2 km/s, 2.0 ps, 2.9%; branch 1 at q = (0, 0, 1/13), ×2, 21 cm⁻¹, 2.9 km/s, 8.1 ps, 2.8%; branch 2 at q = (0, 0, 1/13), ×2, 27 cm⁻¹, 3.6 km/s, 5.0 ps, 2.6%; branch 2 at q = (1/5, 0, −1/13), ×2, 35 cm⁻¹, 3.4 km/s, 5.0 ps, 2.5%; branch 2 at q = (1/5, 0, 0), ×2, 29 cm⁻¹, 3.3 km/s, 4.7 ps, 2.4%; branch 1 at q = (1/5, 0, −1/13), ×2, 32 cm⁻¹, 3.1 km/s, 3.6 ps, 1.4%. The modes nearest Γ also stand for the longer waves that the mesh misses, so their shares, and those of the lowest frequencies, depend on the mesh. The four-phonon rates are sampled at random, so the lifetime and share of a mode that is scattered mostly that way can be far off.", "It would be 42% higher without four-phonon scattering, 2% higher with one isotope of each element, and the same by relaxation times, which treat every collision as resisting the flow. Tunnelling between modes gives 65% of it, or 0.76 W/(m K), which is left out of the shares of the heat above. Our own correction for the longest sound waves, which phono3py's mesh samples poorly, gives 4% of the conductivity. In grains of 100 nm, whose walls scatter every phonon, it is 1.16 W/(m K), or 98% as much. That includes 0.76 W/(m K) of tunnelling, which was calculated again with the walls' scattering added to the modes' widths. Of the heat in those grains, tunnelling aside, half is carried below 103 cm⁻¹ and nine tenths below 427, and the lowest three branches carry 43%. With tunnelling, the conductivity within such a grain is 1.12 W/(m K) along a, 1.12 along b and 1.23 along c. Tunnelling isn't calculated again for the mean values without four-phonon scattering and with one isotope of each element, but is held at 0.76 W/(m K).", "By the fitted force constants, the lowest optical mode at Γ is 62 cm⁻¹, with 46% of its kinetic energy on O (16% on O3 and 12% on O5), 32% on Ca (21% on Ca2 and 10% on Ca1) and 22% on Ho; and the lowest mode of the waves that double the cell, at the zone-boundary point q = (1, 0, 0) ≡ (0, 1, 0), is 48 cm⁻¹, moving the atoms mostly along c, with 48% of its kinetic energy on Ca (32% on Ca1 and 16% on Ca2) and 46% on O (18% on O4 and 13% on O5). A mode can be low because its atoms are heavy, so these shares needn't show which atom is held most loosely.", "At 600 K its phonons are strongly damped. Heat then also shifts their frequencies, which is left out, and can change the value by a third or more. The 4f levels of Ho, which scatter phonons and hold heat in a real crystal, are left out.", "A separate calculation of its harmonic spectrum, by frozen waves, found no imaginary mode at its own wavevectors."]}, "run_times": {"this_property": ["Drawing of randomly displaced supercells: 2 s on 4 vCPUs (AMD EPYC).", "Our DFT code, r²SCAN single point, 110 runs: from 7 s (54 atoms, 2×2×2 k-mesh) to 30 s (90 atoms, 6 k-points) on 16 vCPUs, summing to 21 min.", "Our DFT code, r²SCAN single point, 36 runs: from 15 s (54 atoms, 4 k-points) to 28 s (72 atoms, 4 k-points) on 4 vCPUs (AMD EPYC), summing to 14 min.", "Our DFT code, r²SCAN DFPT permittivity and Born charges with their ground state (18 atoms, 48 k-points): 74 s on 16 vCPUs (AMD EPYC).", "phono3py and FourPhonon, phonon Boltzmann transport with three-phonon scattering and randomly sampled four-phonon processes, after a fit of force constants to given forces (18 atoms, 390 three-phonon q-points): 12 min on 16 vCPUs (AMD EPYC).", "Together these used 10 vCPU-hours."]}}